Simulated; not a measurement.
{"formula": "Sr3AlGe2", "space_group": "Pnma", "property": "magnetic ground state among collinear orders", "method": {"name": "r²SCAN", "program": "dft", "known_error": "On metals with no moment on V to Ni or in an f shell in our tests, it told rightly whether a magnet has a net moment or is an antiferromagnet in 4 of 7, gave moments to 7 of 18 that have no magnetic order, and made weak magnets' moments several times too large. Its competing phases and elements may have used any of our builds. Put on one zero, their energies agreed within 0.13 meV per atom in nine of ten, but about one magnetic run in fifty ended in another state."}, "notes": ["The moments are spins alone, and a site's is that within a sphere whose radius is about 0.4 of its atom's shortest bond.", "A label such as Sr1 counts that element's sites, in the structure's order."], "caution": "Some of these results are doubtful; see the notes after them.", "structure": {"cell": {"a": 12.497, "b": 4.444, "c": 13.143}, "sites": [["Sr", "4c", 0.0734, 0.25, 0.1136], ["Sr", "4c", 0.1874, 0.25, 0.8035], ["Sr", "4c", 0.3746, 0.25, 0.0559], ["Al", "4c", 0.1401, 0.25, 0.3594], ["Ge", "4c", 0.303, 0.25, 0.4794], ["Ge", "4c", 0.4614, 0.25, 0.8193]], "relaxed_in": "r²SCAN", "starting_structure": "a calculated one from the Alexandria database"}, "values": {"magnetic_order": "antiferromagnetic", "kind_of_order_is_decided_in_this_method": true, "net_moment_μB_per_formula_unit": 0.0, "site_moments_μB": {"Sr1": [0.02, -0.02], "Sr3": [0.02, -0.02], "Al": [0.04, -0.04], "Ge1": [0.01, -0.01]}, "list_of_orders": [{"order": "the ground state's order (spins opposed in half of the Al–Sr3 pairs at 3.41 Å and half of the Sr3–Sr3 pairs at 4.11 Å)", "energy_meV_per_magnetic_atom": -10.8}, {"order": "spins opposed in half of the Al–Sr3 pairs at 3.41 Å", "energy_meV_per_magnetic_atom": -10.6}, {"order": "spins opposed in half of the Al–Sr3 pairs at 3.41 Å, half of the Sr3–Sr3 pairs at 4.11 Å and half of the Sr1–Sr1 pairs at 4.15 Å", "energy_meV_per_magnetic_atom": -10.6}, {"order": "parallel spins", "energy_meV_per_magnetic_atom": 0}]}, "ground_state": {"method": "r²SCAN", "program": "dft", "energy_above_hull_meV_per_atom": 44}, "notes_on_the_results": {"notes": ["By their coarse meshes of k-points, the list's energies can be several meV off.", "Spins are opposed in half of the Al–Sr3 pairs at 3.41 Å and in all at 3.50 Å. Each spin is spread over several atoms or lies between them. The spin density's absolute value adds up to 0.69 μB per formula unit, and the moments within atomic spheres, without their signs, to 0.10. The state that counts as parallel spins has a net moment of 0.46 μB per formula unit. DFT often gives a metal weak moments that the real one lacks, so this one's may not be real.", "This is the lowest state found from 26 collinear starts. The list's distances and energies, per magnetic atom, are from rougher runs with fewer k-points, on the structure relaxed from parallel spins. With the full k-points, and relaxed only where that promised a gain, this state lies 10.0 meV per magnetic atom below parallel spins. Relaxing this order promised next to no gain, so its structure is the one to which the parallel start relaxed. Most of the moment lies outside the spheres of the atoms that count as magnetic, so these energies aren't couplings between those atoms' spins. The list leaves out the starts that lost their opposed spins, or that were compared only on other k-points, and some higher states. The atoms that count as magnetic here are 1/3 of the Sr and all of the Al.", "Another opposed order of its spins, which wasn't relaxed, may lie as low, and would have somewhat different moments and bands."]}}